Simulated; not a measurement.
{"property": "XPS core-level shifts at a defect", "host": "α-quartz SiO₂", "formula": "SiO2", "space_group": "P3_221", "defect": "C on a site of Si next to an interstitial Na", "symbol": "C_Si–Na_i(+1)", "charge": 1, "series": ["Core-level shifts of Na in α-quartz SiO₂", "Core-level shifts of C in α-quartz SiO₂", "Core-level shifts of the host's atoms around a guest on a site of Si next to an interstitial Na in α-quartz SiO₂"], "method": "Every value is calculated by DFT, and not measured, in the plane-wave PAW program VASP 6.6.1. The cell has 144 sites, on a lattice from r²SCAN in our DFT code, with one mean-value k-point, a cutoff of 410 eV, a finer grid for the density than usual and the PAW files C, Na_pv, O and Si_GW. The start is the lowest state of this charge in an earlier search of many sites, shapes and spins, in r²SCAN and HSE06. Its relaxation is in the meta-GGA r²SCAN, as a closed shell. That state's bonds, charges and core levels are used to choose at most three atoms, within 5.5 Å of the defect. On that structure, r²SCAN, the screened hybrid HSE06 and the GGA PBEsol give each one's binding energy as the difference of two total energies (ΔSCF), without and with a whole core hole. Its electron leaves the cell, the valence electrons relax, and the atoms and the other core electrons are held. The hole has no spin, and there is no spin–orbit coupling. Such an energy holds a constant of the PAW file, so only its shift is given, from a reference in the same supercell. Our own code aligns each cell with the perfect one by its far atoms' core levels, and takes out the potential of a charged defect's images, as Kumagai and Oba's point charges (Phys. Rev. B 89, 195205) in the crystal's calculated static permittivity. Bader charges are from critic2, with the smooth valence density summed in the whole density's basins, so they can differ from all-electron ones. The warm-ups start from neutral atoms' density, which in a charged cell draws a harmless warning from VASP's mixer (BRMIX).", "definitions": "A positive shift is to a higher binding energy. It's that between two peaks of one sample, with one Fermi level, in the limit of few defects. A defect that moves the Fermi level also moves all the peaks together, which isn't counted. A charged defect's own potential is counted, with no screening by free carriers or by a nearby defect of the other sign. The initial-state part is from the Kohn–Sham core level in the ground state, and the screening part is the rest, which is negative where the electrons screen the hole better than at the reference. The final state is the one that an SCF with a closed shell reached, and there are no satellites, widths or intensities. Few atoms lie beside a dilute defect, so a shift doesn't show that its peak could be seen. A small v is a vacancy.", "lab_check": "This method missed its lab check, whose mark was a mean miss of 25%. On 36 shifts of a host's atom with one or two known bonds changed, r²SCAN's mean miss was 0.63 eV, or 56% of the measured shifts' mean size (59% in HSE06 and 52% in PBEsol). Of the 34 that were measured at 0.3 eV or more, it gave 33 the right sign and 1 almost no shift, but it gave the smaller shift of Si–H in silicon the wrong sign. All are lines of O, C, Si, Ge or As, so no metal's line was checked, and none was measured at a lone defect in a bulk crystal. They are of the same bond at a surface, at an interface or in a film, where its strain, screening and charge differ. Our shift was too large in 13 of the 14 where our defect was charged (mostly O–H), and too small in 15 of the 22 where it was neutral. On 6 shifts between two forms of a guest, mostly in heavily doped or implanted samples, r²SCAN's mean miss was 2.55 eV (89%), with every sign right. Most of that miss is from two shifts in SiO₂ between forms of opposite charge, which it made about 2.5 times too large.", "known_error": "In our tests in r²SCAN, a cell about twice as large moved 35 shifts at 16 charged defects by a mean 0.02 eV (1.5% of their mean size) and at most 0.08, and 12 shifts at 6 neutral ones by a mean 0.04 eV (6%) and at most 0.15, at a deep defect in silicon. A cutoff of 600 eV with harder PAW files for the light elements moved 20 shifts by a mean 0.01 eV (0.7%). Like atoms' core levels in the perfect cells differ by up to 0.04 eV, and mostly by under 0.01, so a shift of under 0.1 eV means little. Searching 61 defects again, with three times the random moves, found a lower state at 7 of their 183 stable charges (4%).", "lines": [{"line": "Na 1s", "atom": "Na1", "which": "the defect's own Na", "neighbours_in_r²SCAN": "6 O at 2.18 to 2.49 Å and 1 C at 2.72 Å", "Bader_charge_in_r²SCAN_e": 0.88, "against": "the line of Na_i(+1) in the same crystal", "shift_eV": {"r²SCAN": -0.16, "HSE06": -0.16, "PBEsol": -0.15}, "agreement_between_methods": "The three methods agree on the sign. They span 0.01 eV, or 6% of their mean size.", "parts_in_r²SCAN_eV": {"initial_state": -0.16, "screening": 0.0}, "alignment_and_images_included_in_r²SCAN_eV": -0.07, "reference_sites_in_r²SCAN": [{"neighbours": "6 O at 2.17 to 2.47 Å and 2 Si at 2.80 to 2.81 Å", "Bader_charge_e": 0.87}]}, {"line": "C 1s", "atom": "C2", "which": "the defect's own C", "neighbours_in_r²SCAN": "4 O at 1.36 to 1.43 Å", "Bader_charge_in_r²SCAN_e": 2.31, "against": "the line of C_Si(0) in the same crystal", "shift_eV": {"r²SCAN": 1.02, "HSE06": 1.04, "PBEsol": 1.0}, "agreement_between_methods": "The three methods agree on the sign. They span 0.04 eV, or 4% of their mean size.", "parts_in_r²SCAN_eV": {"initial_state": 1.05, "screening": -0.03}, "alignment_and_images_included_in_r²SCAN_eV": 0.77, "reference_sites_in_r²SCAN": [{"neighbours": "4 O at 1.39 to 1.40 Å", "Bader_charge_e": 2.34}]}, {"line": "O 1s", "atom": "O5", "which": "the O whose bonds the defect changes most, or one of several such, which is on or near a site of its own, 1.4 Å from the nearest part of the defect", "neighbours_in_r²SCAN": "1 C at 1.42 Å, 1 Si at 1.67 Å and 1 Na at 2.25 Å", "Bader_charge_in_r²SCAN_e": -1.4, "against": "the line of O in the perfect crystal", "shift_eV": {"r²SCAN": 1.48, "HSE06": 1.51, "PBEsol": 1.46}, "agreement_between_methods": "The three methods agree on the sign. They span 0.05 eV, or 3% of their mean size.", "parts_in_r²SCAN_eV": {"initial_state": 1.69, "screening": -0.21}, "alignment_and_images_included_in_r²SCAN_eV": 0.72, "reference_sites_in_r²SCAN": [{"neighbours": "2 Si at 1.61 to 1.62 Å", "Bader_charge_e": -1.63}]}], "structure_in_r²SCAN": {"shape": "One Na lies between the sites, with 6 O at 2.18 to 2.49 Å and 1 C at 2.72 Å. One C lies 0.31 Å from a 4-fold site of Si, with 4 O at 1.36 to 1.43 Å. Those two atoms are 2.72 Å apart.", "largest_force_eV_per_Å": 0.03, "triplet_above_the_closed_shell_at_this_structure_and_k_point_eV": 6.83, "nearest_and_most_shifted_atoms": {"columns": "atom, x, y and z (Å from the defect's middle), Bader charge (e), and initial-state shift (eV; C 1s, Na 1s, O 1s and Si 2p) from its own site in the perfect crystal, or for one of the defect's own atoms from its reference", "rows": ["Na1 -1.314 -0.034 0.355 +0.88 -0.16", "C2 1.314 0.034 -0.355 +2.31 +1.05", "O3 2.115 0.437 -1.380 -1.40 +1.49", "O4 2.043 -0.471 0.694 -1.40 +1.51", "O5 0.377 -0.926 -0.831 -1.40 +1.69", "O6 0.518 1.122 0.123 -1.41 +1.68", "O7 -3.288 -0.880 0.806 -1.64 +1.25", "O8 -1.216 -1.795 2.030 -1.64 +1.15", "O9 -3.014 0.620 -1.266 -1.64 +1.26", "O10 -0.996 1.555 2.248 -1.64 +1.31", "Si11 2.492 1.891 -2.064 +3.26 +0.94", "Si12 -2.685 -2.238 1.482 +3.25 +0.94", "Si13 2.432 -1.940 1.344 +3.26 +1.05", "Si14 0.220 2.207 1.346 +3.25 +1.34", "Si15 -4.161 -0.083 -0.327 +3.26 +1.05", "Si16 0.156 -2.091 -2.004 +3.26 +1.14"]}, "references": {"C_Si(0)": "One C lies on a 4-fold site of Si, with 4 O at 1.39 to 1.40 Å.", "Na_i(+1)": "One Na lies between the sites, with 6 O at 2.17 to 2.47 Å and 2 Si at 2.80 to 2.81 Å."}, "primitive_cell_Å": ["4.9192 0.0000 0.0000", "-2.4596 4.2602 0.0000", "0.0000 0.0000 5.4160"], "supercell_matrix": [[-2, 1, 0], [-2, -3, 0], [2, 1, 2]], "nearest_image_Å": 13}, "run_times": ["r²SCAN relaxation in VASP, with core levels and a triplet's single point, 3 runs (144 to 145 atoms): 633 to 1,395 s each on 16 vCPUs (AMD EPYC).", "r²SCAN relaxation of the perfect cell in VASP, with core levels (144 atoms): 308 s on 16 vCPUs (AMD EPYC).", "r²SCAN single point in VASP, and its Bader charges in critic2, 4 runs (144 to 145 atoms): 302 to 500 s each on 16 vCPUs (AMD EPYC).", "r²SCAN single points without a core hole and with each, in VASP, from a semilocal warm-up, 4 runs (144 to 145 atoms): 286 to 946 s each on 16 vCPUs (AMD EPYC).", "HSE06 single point without a core hole, in VASP, from a semilocal warm-up, 4 runs (144 to 145 atoms): 593 to 994 s each on 16 vCPUs (AMD EPYC, Intel Xeon).", "HSE06 single point with a core hole, in VASP, from a semilocal warm-up, 6 runs (144 to 145 atoms): 522 to 1,186 s each on 16 vCPUs (AMD EPYC).", "PBEsol single points without a core hole and with each, in VASP, from a semilocal warm-up, 4 runs (144 to 145 atoms): 141 to 356 s each on 16 vCPUs (AMD EPYC).", "PBEsol single point without a core hole, in VASP, from a semilocal warm-up (144 atoms): 79 s on 16 vCPUs (Intel Xeon)."]}